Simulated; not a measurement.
{"formula": "SrCeInCl6", "space_group": "P-31c", "property": "orbital make-up of the electronic states", "method": {"name": "r²SCAN+U (U = 1 eV on Ce), with Löwdin's projections of the states", "program": "dft", "known_error": "We haven't tested it with a U on an f shell, and without a U another choice of orbitals often changes a share by 10 to 60% of itself, and typically moves a centre by 0.1 eV, or by 0.3 for an early metal's d and 0.7 for a metal's p."}, "notes": ["The DFT code projects the states on free atoms' orbitals, made orthogonal by Löwdin's method, and our own script averages over energy, so counts and shares are approximate.", "A shell's centre is the mean energy of the middle 80% of its filled states, over all its element's atoms, and its marks are the means around their 10% and 90% points. Its count includes its share of the bonds, so a formally empty shell has one too.", "Energies are from the valence-band top, and states are counted down to −12 eV, or −17 for Ce 5d, In 5s, In 5p and Cl 3p. A shell may have gaps between its marks, so its centre is a mean and needn't be a level. Weight in a distant band can pull a mark far out, and the centre too.", "The U lowers the filled states of the shell that it acts on and raises the empty ones, so these figures depend on its size.", "The shares of the highest filled and the lowest empty state are means over any states that are degenerate with them. Those within 0.3 eV can differ, since a flatter band nearby can outweigh that state.", "The rest of the states lies in shells that aren't named, such as most elements' outer s, or in no orbital, as between the atoms. Most metals' empty p shells aren't projected on, so their neighbours' counts and shares take in part of that weight.", "The empty d shell of Sr is projected on for the shares, and not for the counts.", "The d shells of Sr and Ce are wide enough to take in part of the neighbours' states, so their weight in the filled states can be too high.", "These states are calculated without spin–orbit coupling, which would split Ce 4f and In 5p.", "The remaining notes are on the crystal's structure and ground state.", "In our tests on UO₂, CeO₂ and CeF₃, the gap in r²SCAN+U was about 1 to 3 eV too narrow (against the measured gaps in Chen and Kaltsoyannis, J. Phys. Chem. C 126, 11426, 2022; Lukens et al., Chemical Science, 2023; and Itoh et al., Journal of Luminescence, 2009).", "r²SCAN+U can choose the wrong magnetic order, or give one to a crystal that really has none."], "caution": "The crystal's structure or ground state is in some doubt; see the notes after the results.", "values": {"filled_shells": {"Ce 5d": {"electrons_per_atom": 1.5, "centre_eV": null, "lower_mark_eV": null, "upper_mark_eV": -2.8}, "Ce 4f": {"electrons_per_atom": 1.2, "centre_eV": -0.22, "lower_mark_eV": -2.4, "upper_mark_eV": 0.0}, "In 5s": {"electrons_per_atom": 2.0, "centre_eV": -2.36, "lower_mark_eV": -4.5, "upper_mark_eV": -0.9}, "In 5p": {"electrons_per_atom": 0.6, "centre_eV": null, "lower_mark_eV": null, "upper_mark_eV": -2.8}, "Cl 3p": {"electrons_per_atom": 5.5, "centre_eV": -2.99, "lower_mark_eV": -3.8, "upper_mark_eV": -2.4}}, "shares_within_0.3_eV_of_the_valence_band_top_percent": {"Ce 4f": 100}, "shares_within_0.3_eV_of_the_conduction_band_bottom_percent": {"Ce 4f": 96, "Cl 3p": 3, "the rest": 1}, "shares_of_the_highest_filled_state_percent": {"Ce 4f": 99}, "shares_of_the_lowest_empty_state_percent": {"Ce 4f": 96, "Cl 3p": 2, "In 5p": 1, "Sr 4d": 1, "the rest": 1}, "other_spins_edge_below_the_valence_band_top_eV": 0.64, "other_spins_edge_above_the_conduction_band_bottom_eV": 0.83, "top_and_bottom_have_opposite_spins": false}, "structure": {"cell": {"a": 7.497, "c": 12.889}, "sites": [["Sr", "2c", "1/3", "2/3", 0.25], ["Ce", "2d", "2/3", "1/3", 0.25], ["In", "2b", 0, 0, 0], ["Cl", "12i", 0.0125, 0.3703, 0.6316]], "relaxed_in": "r²SCAN+U (U = 1 eV on Ce)", "starting_structure": "a calculated one from the Alexandria database"}, "ground_state": {"method": "r²SCAN+U", "program": "dft", "energy_above_hull_meV_per_atom": 61, "magnetic_order": "ferromagnetic", "kind_of_order_is_decided_in_this_method": false}, "notes_on_the_results": {"notes": ["Part of Ce 5d lies far down, among the s bands, which pull its lower mark down to −15.1 eV, and can pull its centre too, which comes out at −4.88 eV, so neither is given as a value.", "Part of In 5p lies far down, among the s bands, which pull its lower mark down to −14.9 eV, and can pull its centre too, which comes out at −5.13 eV, so neither is given as a value.", "The remaining notes are on the crystal's structure and ground state.", "The magnetic order is undecided, since the lowest states are too close to rank with confidence. The spins lie 7.5 Å or more apart and hardly couple, so they would be paramagnetic at all but the lowest temperatures.", "The electrons with a U may settle in several states, and this is the lowest that a search found in this cell."]}, "run_times": {"this_property": ["r²SCAN+U single point with density of states, 2 runs (18 atoms, 48 k-points, 405-point k-mesh for the density of states, spin-polarised): 1.9 to 2.1 min each on 16 vCPUs (Intel Xeon).", "Of these, the runs added for the analysis of the shells (methods run: r²SCAN+U) used 34 vCPU-minutes.", "Of these, the runs added for the analysis of the band edges (methods run: r²SCAN+U) used 31 vCPU-minutes.", "A calculation may also rest on runs that weren't added for it."]}}